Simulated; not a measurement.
{"formula": "Ni8PdP2", "space_group": "P-1", "property": "orbital make-up of the electronic states", "method": {"name": "r²SCAN, with Löwdin's projections of the states", "program": "our DFT code", "known_error": "In our tests on 61 crystals, our DFT code and VASP agreed within 0.05 eV on a centre and 1 point on a share nine times in ten, but another choice of orbitals often changes a share by 10 to 60% of itself, and typically moves a centre by 0.1 eV, or by 0.3 for an early metal's d and 0.7 for a metal's p."}, "notes": ["Our DFT code projects the states on free atoms' orbitals, made orthogonal by Löwdin's method, and our own script averages over energy, so counts and shares are approximate.", "A shell's centre is the mean energy of the middle 80% of its filled states, over all its element's atoms, and its marks are the means around their 10% and 90% points. Its count includes its share of the bonds, so a formally empty shell has one too.", "Energies are from the Fermi level, and states are counted down to −12 eV, or −17 for P 3p. A shell may have gaps between its marks, so its centre is a mean and needn't be a level. Weight in a distant band can pull a mark far out, and the centre too.", "Densities of states are of both spins, and are converged to about 5%, except beside narrow peaks and in dips. Those at the Fermi level are averaged over about 0.1 eV, so beside a steep edge they take in its tail.", "The rest of the states lies in shells that aren't named, such as most elements' outer s, or in no orbital, as between the atoms. Most metals' empty p shells aren't projected on, so their neighbours' counts and shares take in part of that weight."], "values": {"filled_shells": {"Ni 3d": {"electrons_per_atom": 8.9, "centre_eV": -2.02, "lower_mark_eV": -4.1, "upper_mark_eV": -0.5}, "Pd 4d": {"electrons_per_atom": 9.4, "centre_eV": -2.95, "lower_mark_eV": -4.6, "upper_mark_eV": -0.7}, "P 3p": {"electrons_per_atom": 3.7, "centre_eV": -6.01, "lower_mark_eV": -7.6, "upper_mark_eV": -2.8}}, "states_at_the_fermi_level_per_eV_per_atom": 0.86, "mean_states_per_eV_per_atom_in_ranges_from_the_fermi_level": {"−1.5 to 0 eV": 1.84, "−0.3 to 0 eV": 1.13, "0 to 0.3 eV": 0.68, "0 to 1.5 eV": 0.46}, "shares_at_the_fermi_level_percent": {"Ni 3d": 76, "Pd 4d": 9, "P 3p": 6, "the rest": 9}, "states_at_the_fermi_level_per_eV_per_atom_of_its_element": {"Ni 3d": 0.89, "Pd 4d": 0.86, "P 3p": 0.28}}, "structure": {"cell": {"a": 4.405, "b": 4.952, "c": 6.371, "alpha": 108.53, "beta": 99.61, "gamma": 104.95}, "sites": [["Ni", "2i", 0.145, 0.8721, 0.3717], ["Ni", "2i", 0.2042, 0.4077, 0.4003], ["Ni", "2i", 0.2593, 0.5761, 0.972], ["Ni", "2i", 0.4038, 0.8896, 0.7619], ["Pd", "1a", 0, 0, 0], ["P", "2i", 0.4078, 0.3005, 0.6892]], "relaxed_in": "r²SCAN", "starting_structure": "a calculated one from the Alexandria database"}, "ground_state": {"method": "r²SCAN", "program": "our DFT code", "energy_above_hull_meV_per_atom": 107, "magnetic_order": "none"}, "notes_on_the_results": {"notes": ["Within 1.5 eV of the Fermi level the density of states, per eV and atom and averaged over about 0.1 eV, is highest (2.27) at −1.40 eV. Within 1.5 eV of the Fermi level it is lowest (0.34) at +1.05 eV."]}, "run_times": {"this_property": ["Our DFT code, r²SCAN single point with density of states (11 atoms, 432 k-points, 2,880-point k-mesh for the density of states): 73 s on 16 vCPUs (AMD EPYC)."]}}